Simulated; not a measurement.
{"formula": "SrAg2Si2", "space_group": "P4/nmm", "property": "relaxed structure and formation energy", "method": {"name": "r²SCAN", "program": "dft", "known_error": "On alloys and other crystals with few anions or none in our tests, it missed measured formation enthalpies by 0.05 eV per atom and volumes by 1.5% on average. Its competing phases and elements may have used any of our builds. Put on one zero, their energies agreed within 0.13 meV per atom in nine of ten, but about one magnetic run in fifty ended in another state."}, "notes": ["A learned potential took the relaxation's first steps, and DFT finished it. No distortion of lower symmetry was looked for, except any that an order of spins or orbitals brings, so the crystal may be unstable against one.", "The hull is built from a list of measured and predicted phases of these elements, in the same method. Most of those were relaxed by a learned potential and then loosely by DFT, which in a few left the potential's cell as it was.", "In our tests the cohesive energies of 22 transition metals missed by 0.4 eV per atom on average, and a compound carries its elements' errors in proportion.", "The states at the Fermi level are averaged over about 0.1 eV.", "A label such as Ag1 counts that element's sites, in the structure's order.", "The formation energy is relative to fcc Sr (ferromagnetic in r²SCAN, unlike the real metal; the moments lower that metal by about 8 meV per Sr atom), fcc Ag and diamond Si."], "values": {"formation_energy_eV_per_atom": -0.175, "energy_above_hull_meV_per_atom": 144, "cohesive_energy_eV_per_atom": 3.55, "band_gap_eV": 0.0, "states_at_fermi_level_per_eV_per_atom": 0.36, "unenhanced_sommerfeld_coefficient_mJ_per_K2_per_mol_of_atoms": 0.85, "density_g_per_cm3": 5.84, "volume_Å3_per_atom": 20.44, "magnetic_order": "none", "dimensions_of_bonding": 3, "is_polar": false, "nearest_neighbours_Å": {"Ag–Si": 2.54, "Sr–Si": 3.33}, "neighbours": {"Sr": "8 Si (4 at 3.33 and 4 at 3.46 Å) and 8 Ag (4 at 3.34 and 4 at 3.46 Å) [1 more Si at 4.11 Å]", "Ag1": "4 Si at 2.60 Å, 4 Ag at 3.08 Å and 4 Sr at 3.46 Å", "Ag2": "5 Si (1 at 2.54 and 4 at 2.60 Å) and 4 Sr at 3.34 Å", "Si1": "4 Ag at 2.60 Å, 4 Si at 3.08 Å and 4 Sr at 3.46 Å", "Si2": "5 Ag (1 at 2.54 and 4 at 2.60 Å) and 4 Sr at 3.33 Å"}, "lowest_mixture_of_other_formulas": [{"formula": "Sr2AgSi3", "space_group": "Fmmm", "share_of_atoms": 0.6, "formation_energy_eV_per_atom": -0.532, "structure_is_by_analogy": true}, {"formula": "Ag", "share_of_atoms": 0.3}, {"formula": "Si", "share_of_atoms": 0.1}], "energy_above_that_mixture_meV_per_atom": 144}, "measured": ["Measured on SrAg2Si2 (ThCr2Si2 type, I4/mmm): density 5.94 g/cm³ (X-ray density, X-ray diffraction).", "Measured on SrSi2Ag2 (I4/mmm): volume 20.11 Å³/atom (diffraction)."], "structure": {"origin_choice": 2, "cell": {"a": 4.359, "c": 10.757}, "sites": [["Sr", "2c", 0.25, 0.25, 0.2497], ["Ag", "2a", 0.75, 0.25, 0], ["Ag", "2c", 0.25, 0.25, 0.6313], ["Si", "2b", 0.75, 0.25, 0.5], ["Si", "2c", 0.25, 0.25, 0.8675]], "relaxed_in": "r²SCAN", "before_relaxation": {"source": "a guess, made by putting other elements into a known structure and scaling its cell", "space_group": "P4/nmm", "origin_choice": 2, "cell": {"a": 4.377, "c": 10.681}, "sites": [["Sr", "2c", 0.25, 0.25, 0.2383], ["Ag", "2a", 0.75, 0.25, 0], ["Ag", "2c", 0.25, 0.25, 0.6373], ["Si", "2b", 0.75, 0.25, 0.5], ["Si", "2c", 0.25, 0.25, 0.8713]]}}, "notes_on_the_results": {"notes": ["Another structure of this formula, a measured one (COD 7209362) in space group I4/mmm, lies 134 meV per atom below the crystal. That structure has a formation energy of −0.309 eV per atom and 20.1 Å³ per atom, and is listed with 5 atoms in its primitive cell. On its own mesh of k-points, that structure's gap is zero in r²SCAN.", "No lower state came from starting with parallel spins."]}, "run_times": {"relaxation_and_ground_state": ["The learned potential PET-MAD, first guess at the structure, which DFT may not use (10 atoms): 15 s on 4 vCPUs (Intel Xeon).", "r²SCAN single point, 5 runs (10 atoms): from 13 s (192 k-points, light settings) to 23 s (432 k-points) on 4 vCPUs (Intel Xeon), summing to 88 s.", "r²SCAN relaxation, 2 runs (10 atoms, 5 steps): 4 s (196 k-points) and 11 s (432 k-points) on 16 vCPUs (AMD EPYC).", "r²SCAN single point with band energies (10 atoms, 256 k-points, bands at 121 k-points): 6 s on 16 vCPUs (AMD EPYC).", "Together these used 12 vCPU-minutes."]}}